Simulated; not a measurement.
{"formula": "La3MgAl2O9", "space_group": "P-3m1", "property": "electric field gradients and quadrupole couplings", "method": {"name": "r²SCAN", "program": "dft", "known_error": "In our tests on 74 crystals, none a known magnet or with a U, 83 quadrupole couplings lay typically 10% from the measured ones, but small ones can be far off, and in four salts with nearly degenerate d orbitals Fe's Mössbauer splittings were mostly 1.6 to 3 times too large."}, "notes": ["The gradients are for atoms at rest. Vzz is the tensor's principal value of largest size. A coupling is the size of eQVzz/h, for the isotope's tabulated quadrupole moment Q (Stone, IAEA, INDC(NDS)-0833, 2021). A site's number counts its element's sites in the structure's order.", "The gradients are those of the magnetic state, whose order, uneven filling of the orbitals or slight distortion can give a site a gradient or an asymmetry that the structure's symmetry forbids. Where it makes a site's atoms differ, the largest is given. An NQR line leaves out the hyperfine field of that order, which would split it.", "The remaining notes are on the crystal's structure and ground state.", "r²SCAN can give a metal moments that are too large, or that the real one lacks, and can choose the wrong order."], "caution": "Some of these results are doubtful; see the notes after them.", "values": {"sites": {"La1": {"Vzz_1e21_V_per_m2": -0.17, "asymmetry": 0.0, "isotope": "139La", "quadrupole_coupling_size_MHz": 0.832, "highest_NQR_line_MHz": 0.178}, "La2": {"Vzz_1e21_V_per_m2": 0.42, "asymmetry": 0.0, "isotope": "139La", "quadrupole_coupling_size_MHz": 2.11, "highest_NQR_line_MHz": 0.452}, "Mg": {"Vzz_1e21_V_per_m2": -0.2, "asymmetry": 0.0, "isotope": "25Mg", "quadrupole_coupling_size_MHz": 0.94, "highest_NQR_line_MHz": 0.282}, "Al": {"Vzz_1e21_V_per_m2": 0.01}, "O1": {"Vzz_1e21_V_per_m2": 0.79, "asymmetry": 0.13, "isotope": "17O", "quadrupole_coupling_size_MHz": 0.488, "highest_NQR_line_MHz": 0.146}, "O2": {"Vzz_1e21_V_per_m2": -2.36, "asymmetry": 0.06, "isotope": "17O", "quadrupole_coupling_size_MHz": 1.46, "highest_NQR_line_MHz": 0.438}}}, "structure": {"cell": {"a": 5.402, "c": 6.667}, "sites": [["La", "1a", 0, 0, 0], ["La", "2d", "1/3", "2/3", 0.3381], ["Mg", "1b", 0, 0, 0.5], ["Al", "2d", "1/3", "2/3", 0.8389], ["O", "3e", 0.5, 0, 0], ["O", "6i", 0.1722, 0.8278, 0.6748]], "relaxed_in": "r²SCAN", "starting_structure": "a calculated one from the Alexandria database"}, "ground_state": {"method": "r²SCAN", "program": "dft", "energy_above_hull_meV_per_atom": 77, "magnetic_order": "ferromagnetic", "kind_of_order_is_decided_in_this_method": false}, "notes_on_the_results": {"notes": ["By Löwdin's projections, Al's p orbital along the axis of Vzz holds 0.47 electrons, and the two across it 0.47 each on average. These counts move charge from anions to cations, so they compare only between sites with like neighbours, and to about 0.03 electron. In our tests an imbalance of under 0.2 electron followed the gradient poorly.", "At La1, La2, Mg, O1 and O2, a coarser mesh of k-points may change the gradient by up to a quarter, or by 0.04 × 10²¹ V/m² where it is small.", "At Al the asymmetry comes out as 0.00, with Vzz along c, and 27Al's coupling and highest NQR line as 0.042 and 0.013 MHz. Only Vzz is given as a value, and it shows only that the gradient is near zero, since in a metal so small a one may be mostly the k-mesh's noise.", "The remaining notes are on the crystal's structure and ground state.", "The magnetic order is undecided, since a rougher run with opposed spins, which are slight within the atomic spheres, ended near or below parallel spins and wasn't followed up.", "The ground state's Fermi level lies about 0.2 eV below a gap of about 3.7 eV, with 1 hole between them for every 15 atoms. The crystal's carriers and moments are those of holes in its anions' p bands. A functional without exact exchange spreads such holes too far, and so can a hybrid on the same symmetric structure. A real crystal would probably trap them, on single anions or in bonds between two, and not be a magnetic metal."]}, "run_times": {"this_property": ["r²SCAN single point with electric field gradients, 2 runs (15 atoms, spin-polarised): 21 s (486 k-points) and 41 s (1,152 k-points) on 16 vCPUs (Intel Xeon).", "r²SCAN single point (15 atoms, 486 k-points, spin-polarised): 13 s on 16 vCPUs (AMD EPYC).", "Together these used 20 vCPU-minutes."]}}